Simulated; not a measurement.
{"step": "Rh(EtCp)(chd)* + O* → Rh(cyclo[CH2CHCHCHCHCH])(EtCp)* + OH*", "covered_by": "O*, 14 in the cell, or 7.9 a nm²", "abbreviations": {"EtCp": "ethylcyclopentadienyl, C7H9", "chd": "1,3-cyclohexadiene, C6H8"}, "face": "Rh(211)", "about": "Part of a network of reactions for the thermal atomic layer deposition of Rh on itself. The slab was cut from the crystal at rev-vdW-DF2's lattice (a = 3.811 Å), and is 8.4 Å thick, with its lowest 50% of atoms held. It has (111) terraces three atoms wide, between (100) steps. In rev-vdW-DF2's tests of this slab with Cl, CO and an adatom, a finer k-mesh than the energies' moved an energy of adsorption by up to 0.02 eV (1.3%), a wider cell (where the site was the same) by 0.006 eV (0.4%), and more held layers by 0.03 eV (1.7%), where the percentages are of those energies' mean size. The clean slab has no moment in rev-vdW-DF2, but r²SCAN+rVV10 has a magnetic state that is 2 meV an atom lower, which isn't used.", "method": "Plane-wave PAW DFT in our DFT code. rev-vdW-DF2 made the structures and vibrations, from starts that learned potentials proposed, and r²SCAN+rVV10, optB88-vdW and RPBE are single points on those structures. optB88-vdW is close kin to rev-vdW-DF2, so their agreement shows little. RPBE has no dispersion, so it binds large fragments too weakly, to the slab and to each other. A star marks what is adsorbed. Energies are electronic, with no zero-point energy unless they say so. PET-MAD ran with D3 dispersion. The slab is Rh120, with its lowest 60 atoms held, in a cell of 1.78 nm² by 27.5 Å, with a dipole correction. Its k-mesh is 2×2 shifted for structures and 2×2 shifted for energies, which are extrapolated from a Gaussian smearing of 0.2 eV. Each energy had a search for lower electronic states. rev-vdW-DF2's also tested for a magnet, and the other methods have spin only where it found one. In a bond or a structure the slab's atoms are marked (s) and the layer's (l), and z is from the slab's highest atom under the layer alone. Atoms count as bonded within 1.22 times the sum of their covalent radii plus 0.1 Å, and hollows of different stacking aren't told apart. Wavenumbers are with the slab held still, so by the reduced mass the stretch of a bond to one of its atoms is too low, by up to about half where that atom is much the lighter. The layer is held still too, so the stretch of a heavy atom's bond to one of its light atoms can be several times too low. The layer's copies are spectators, and whatever the equation names is added to them. Every structure has that same count, which stay whole on the slab but are arranged anew, and its energy is taken against the layer alone, as its own search arranged it, which needn't be the lowest way. What is added can squeeze the spectators into the rest of a small cell, which can cost more than on a wide face at this coverage. Only a metal atom that is added, bare or in a complex, may bond to spectators, and not if one of its ligands is their like. Any other bond to one counts as another species, and so as another step. Whether such a layer would form, or last at a process's temperature, isn't tested here. Each reactant and product is at its lowest found, in a cell of its own with the whole layer. But Rh(EtCp)(chd)* was sought by landing the free molecule, so a lower form may lie behind a barrier. A path may pass through such a form, and the values still count from the given one.", "the_layer_alone_in_rev-vdW-DF2": {"copies_by_their_bonds": {"O to 3 Rh": 13, "O to 2 Rh": 1}}, "search": "The learned potential PET-MAD began 18 scans and 40 guesses with the bonds half made, tried tops in 96 further arrangements of the spectators, and refined the lowest. A further search put DFT's top on the clean face among the spectators. DFT tried only the lowest few paths, and a lower one may exist. Moves between sites, of the spectators too, are taken to be faster than the step.", "known_errors": ["Against 15 barriers of small molecules on Ru, Rh, Ir and NiAl, derived from measurements (three are those of functionals that match molecular beams, one of them RPBE), the mean absolute error was 0.41 eV (46% of the mean size) in rev-vdW-DF2, 0.50 (55%) in r²SCAN+rVV10, 0.35 (39%) in optB88-vdW and 0.16 (18%) in RPBE. On average rev-vdW-DF2 put the 7 from the gas 0.56 eV (77%) too low, the 5 splittings on the surface 0.29 eV (31%) too low and the 3 recombinations 0.28 eV (22%) too high. In rev-vdW-DF2, 29 differences between them of over 0.2 eV (0.87 on average) were 58% off, and 86% had the right sign. So rev-vdW-DF2 missed our pass mark (0.2 eV and 25%, with differences under 50% off and 85% right in sign). RPBE met it. Trends between faces are barely tested. No measured case had a halogen, a precursor or a large ligand, or was on Mo or a silicide.", "In all 26 whole reactions that were checked against tabulated enthalpies (of metal halides, carbonyls and RuO₄), all four methods put the way from the gaseous precursor to the film too far uphill, by a mean 1.6 to 1.9 eV a molecule (47% to 57% of the mean size). Their spread doesn't show this error, and how it's shared among the steps is unknown.", "That check is of clean faces. Among spectators only two values were checked, water's binding among O on Ru and CO's barrier to burning among O on Rh (with 0.44 of a layer, against the measured 0.5), and the mean absolute error was 0.18 eV (20% of the mean size) in rev-vdW-DF2, 0.33 (37%) in r²SCAN+rVV10, 0.18 (21%) in optB88-vdW and 0.27 (30%) in RPBE. These are too few for a pass.", "A lower arrangement may exist. A fragment that is no step's reactant has seldom had such a start.", "Of 161 random states and tops on covered faces, a search twice as long from another seed found one lower by over 0.1 eV for 29 (18%), by 1.12 eV at most, and only a higher one for 25. It found one for 1 of the 2 that had none.", "In 14 random cases with no spin in the narrower cells, VASP's r²SCAN+rVV10 gave the saddles' heights over their two ends within 0.008 eV of this program's on average (1.0% of their mean size), and 0.04 eV at worst."], "outcome": "The top is a saddle that was converged on DFT's forces, with a negative curvature along its mode. DFT relaxations from its two sides gave the structures before and after it. Those could stop at 0.05 eV/Å, so either may be a shelf and no true minimum.", "top_above_the_reactants_eV": {"covered": {"rev-vdW-DF2": 0.48, "r²SCAN+rVV10": 0.57, "optB88-vdW": 0.52, "RPBE": 0.61, "range": "0.13 eV, 24% of their mean size (0.09 eV without RPBE)"}, "clean": {"rev-vdW-DF2": 1.76, "r²SCAN+rVV10": 1.9, "optB88-vdW": 1.64, "RPBE": 1.43}}, "rise_of_the_top_from_the_clean_face_eV": {"rev-vdW-DF2": 1.91, "r²SCAN+rVV10": 1.8, "optB88-vdW": 1.82, "RPBE": 2.33, "range": "0.53 eV, 27% of their mean size (0.11 eV without RPBE)", "signs": "agree"}, "rates": {"about": "By transition-state theory, at kT/h over the highest in free energy of the top and the two sides, with no tunnelling, diffusion or count of equivalent paths. Where two fragments meet, a constant is per site, and is to be multiplied by both coverages. The adsorbate's atoms vibrate harmonically on a rigid slab, with imaginary modes and those under 50 cm⁻¹ raised to that, which understates the entropy of what is loosely bound. They leave out the layer's own vibrations and the entropy of its arrangements. The products apart have no energy here, so no rise to them is counted.", "°C": [200, 300, 400], "forward": {"rev-vdW-DF2_zero_point_change_to_the_top_eV": -0.12, "rev-vdW-DF2_prefactor_over_the_top_at_300_°C_per_s": "1.1e+13", "log10_rate_constant_per_s": {"rev-vdW-DF2": [9.1, 9.8, 10.3], "r²SCAN+rVV10": [8.1, 9.0, 9.7], "optB88-vdW": [8.7, 9.5, 10.0], "RPBE": [7.7, 8.7, 9.3], "range": [1.4, 1.1, 1.0], "range_without_RPBE": [1.0, 0.8, 0.6]}}}, "in_rev-vdW-DF2": {"apart": {"Rh(EtCp)(chd)*": "Rh to 3 Rh; C to 1 Rh (×3); Rh to a spectator's O", "O*": "O to 3 Rh"}, "along_the_path": {"before": {"eV_against_the_top_on_the_structures_mesh": -0.5, "parting_C24–H26_Å": 1.1, "forming_H26–O32_Å": 2.27, "bonded": "Rh to 2 Rh; C to 1 Rh (×3); O to 1 Rh"}, "top": {"eV_against_the_top_on_the_structures_mesh": 0.0, "parting_C24–H26_Å": 1.35, "forming_H26–O32_Å": 1.4, "bonded": "Rh to 2 Rh; C to 1 Rh (×4); O to 1 Rh"}, "after": {"eV_against_the_top_on_the_structures_mesh": -1.01, "parting_C24–H26_Å": 2.55, "forming_H26–O32_Å": 0.98, "bonded": "Rh to 2 Rh; C to 1 Rh (×4); O to 1 Rh"}}, "at_the_top": {"bonds_to_the_slab_Å": {"Rh1–Rh(s)": [2.73, 2.73], "C18–Rh(s)": [2.16], "C20–Rh(s)": [2.42], "C22–Rh(s)": [2.07], "C24–Rh(s)": [2.41], "O32–Rh(s)": [1.96]}, "own_bonds_Å": {"C2–C6": 1.53, "Rh1–C9": 2.32, "C6–C9": 1.5, "Rh1–C10": 2.24, "C9–C10": 1.43, "Rh1–C12": 2.2, "C10–C12": 1.44, "Rh1–C14": 2.25, "C12–C14": 1.42, "Rh1–C16": 2.28, "C9–C16": 1.43, "C14–C16": 1.44, "C18–C20": 1.44, "C20–C22": 1.43, "C22–C24": 1.47, "C24–H26": 1.35, "C24–C27": 1.53, "Rh1–C30": 2.21, "C18–C30": 1.47, "C27–C30": 1.52, "Rh1–O32": 2.04}, "bader_charge_e": 0.11, "bader_charges_e": {"Rh1": 0.57, "C2": 0.02, "C6": 0.07, "C9": -0.04, "C10": -0.09, "C12": -0.08, "C14": -0.07, "C16": -0.09, "C18": -0.09, "C20": -0.08, "C22": -0.09, "C24": -0.15, "C27": 0.06, "C30": -0.07, "O32": -0.81}, "work_function_eV": {"the_layer_alone": 5.82, "with_it": 4.64}, "wavenumbers_cm-1": "1366i 48 57 64 77 83 114 117 130 141 164 178 230 248 258 275 295 312 327 345 381 395 407 460 503 524 537 548 561 565 614 637 756 782 805 806 808 830 833 842 856 892 898 905 917 919 945 974 979 996 1028 1038 1041 1051 1056 1058 1084 1131 1152 1191 1194 1208 1249 1265 1281 1296 1299 1335 1340 1356 1362 1372 1379 1384 1406 1410 1426 1448 1452 1465 2870 2909 2938 2979 3006 3021 3022 3024 3034 3038 3049 3059 3081 3132 3143 3155", "to_the_nearest_spectators_Å": ["H19–O(l) 2.34", "H15–O(l) 2.47", "H15–O(l) 2.70"], "structure_Å": "Rh1 0.00 0.00 1.66; C2 -2.05 -2.58 3.62; H3 -1.42 -2.89 2.78; H4 -2.79 -3.38 3.80; H5 -1.43 -2.50 4.52; C6 -2.76 -1.27 3.30; H7 -3.43 -1.41 2.43; H8 -3.42 -0.98 4.14; C9 -1.87 -0.10 3.03; C10 -0.70 0.29 3.76; H11 -0.28 -0.26 4.60; C12 -0.21 1.53 3.22; H13 0.64 2.11 3.57; C14 -1.07 1.91 2.15; H15 -1.01 2.83 1.59; C16 -2.07 0.89 2.01; H17 -2.88 0.88 1.28; C18 3.00 -0.30 1.74; H19 3.47 0.69 1.75; C20 3.85 -1.40 1.37; H21 4.86 -1.17 1.03; C22 3.53 -2.76 1.68; H23 4.31 -3.51 1.77; C24 2.16 -2.98 2.16; H25 1.93 -4.02 2.44; H26 1.14 -2.59 1.36; C27 1.77 -1.93 3.22; H28 2.47 -2.04 4.07; H29 0.76 -2.14 3.59; C30 1.89 -0.52 2.67; H31 1.89 0.23 3.46; O32 -0.06 -1.94 1.02; Rh(s) -0.36 0.67 -0.97; Rh(s) 2.01 -0.18 -0.18; Rh(s) 2.65 -2.80 -0.19; Rh(s) 0.21 -1.95 -0.92; O(l) 4.19 1.65 -0.25; O(l) -2.66 2.96 -0.24; O(l) 1.51 3.69 1.14"}}, "notes": ["Some of the clean face's values are from a cell of another width."], "doubts": ["Some of these results are doubtful; see the notes after them."], "notes_on_the_results": {"doubts": ["Rh(EtCp)(chd)* has a ring that lies on the surface, and holds its Rh by only one carbon, so it's well on the way to splitting.", "Rh(EtCp)(chd)* on the clean face has a ring that lies on the slab, and holds its Rh by only one carbon, so it's well on the way to splitting.", "The top, with the layer, moves an atom of the slab by about 0.76 Å, so it doesn't simply lie on the face as that was cut."]}, "run_times": ["a search for a fragment's layers with the learned potential PET-MAD (160 atoms): 5,590 s on 16 vCPUs (Intel Xeon).", "anneals by molecular dynamics, and relaxations with a learned potential, and not DFT (134 atoms): 45 s on one shared H100.", "relaxations with a learned potential, and not DFT (134 atoms): 1 s on one shared H100.", "rev-vdW-DF2 relaxation of a slab in our DFT code, 5 runs (134 atoms): 206 to 1,100 s each on 16 vCPUs (AMD EPYC, Intel Xeon).", "rev-vdW-DF2 single point on a slab in our DFT code, with a search for lower electronic states, 4 runs (134 to 166 atoms): 84 to 639 s each on 16 vCPUs (AMD EPYC).", "a search for a fragment's poses with the learned potential PET-MAD (151 atoms): 2,870 s on 16 vCPUs (Intel Xeon).", "a search for a step's saddles with the learned potential PET-MAD, 3 runs (152 to 166 atoms): 1,280 to 5,674 s each on 16 vCPUs (AMD EPYC, Intel Xeon).", "a search for a fragment's poses among spectators with the learned potential PET-MAD (165 atoms): 2,346 s on 16 vCPUs (AMD EPYC).", "rev-vdW-DF2 search for a saddle and its ends in our DFT code, with the learned potential PET-MAD choosing the steps, 2 runs (166 atoms): 2,367 to 3,438 s each on 16 vCPUs (AMD EPYC, Intel Xeon).", "r²SCAN+rVV10 single point on a slab in our DFT code, with a search for lower electronic states, 2 runs (134 to 166 atoms): 534 to 945 s each on 16 vCPUs (Intel Xeon).", "optB88-vdW single point on a slab in our DFT code, with a search for lower electronic states, 2 runs (134 to 166 atoms): 98 to 131 s each on 16 vCPUs (AMD EPYC).", "RPBE single point on a slab in our DFT code, with a search for lower electronic states, 2 runs (134 to 166 atoms): 69 to 118 s each on 16 vCPUs (AMD EPYC).", "rev-vdW-DF2 force constants of an adsorbate by finite differences in our DFT code, 6 runs (166 atoms): 1,769 to 3,096 s each on 16 vCPUs (AMD EPYC, Intel Xeon)."]}